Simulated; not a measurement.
{"subject": "Segregation of Ag in place of Al to the Σ3 (112)[1-10] symmetric tilt boundary of RhAl (CsCl type)", "series": ["Guests in place of Al at the Σ3 (112)[1-10] symmetric tilt boundary of RhAl (CsCl type), in which the guest changes", "Ag in place of Al at the grain boundaries of RhAl (CsCl type), in which the boundary changes"], "method": "Plane-wave PAW r²SCAN, at a cutoff of 450 eV, with no spin–orbit coupling, zero-point energy or entropy. The periodic cell has 192 sites and one guest for every 0.87 nm² of the boundary, 9.9 Å from its images. Its size is fixed, and its second boundary, whose atoms are held, is 14.8 Å away. The learned potential PET-MAD proposed forms at the boundary from 30 starts. r²SCAN relaxed 3 of those forms, mostly the likeliest to be lowest. The perfect crystal, in a cell of 128 sites, was searched likewise. Throughout, the perfect crystal included, the guest replaces one Al atom. It may prefer another sort of site, which isn't compared here. A guest beside a vacancy wasn't tried, and a large one may lie lower there. Relaxations ran to 0.015 eV/Å, looser than the program's default, on 4 k-points with a Gaussian smearing of 0.25 eV. Each energy is a single point on 22 k-points, at a smearing of 0.15 eV, with a search for lower electronic states, extrapolated to no smearing. In those the program solves a few k-points and interpolates to the rest, which isn't its default, and the search's trials take a coarser mesh. The other cells' meshes are about as dense. The other methods are such single points on r²SCAN's lowest structures, scaled to their own volume of RhAl: PBEsol (360 eV, lengths × 0.9977) and RPBE (360 eV, lengths × 1.0142). Neighbours are an element's atoms up to 1.25 times as far as its nearest. A segregation energy is a form's energy less that of the guest's lowest form in the perfect crystal, so a negative one means that the boundary binds it. Whether the guest would dissolve or precipitate isn't tested.", "known_errors": "In our tests on 6 cases in conducting compounds, twice the area moved the lowest segregation energy by 0.03 eV on average (3% of the mean size, and at most 0.05 eV), and the change in the work of separation by 0.02 eV on average (2% of the mean size, and at most 0.03 eV). Harder searches on other potentials found a form over 0.05 eV lower, in the bulk or at the boundary, in 1 of 20 random cases, and on the faces in 1 of 20. The wider cells were of NiAl, RuAl and TiN, the searches were in those, ZrN and TaN, and neither had a silicide or an antisite.", "lab_check": "Too few measurements could be compared to pass or fail our segregation energies in conducting compounds. Against the only one, a loosely measured free energy in NiAl, r²SCAN bound the guest too strongly, by 438% of the measured size.", "clean_boundary": {"method": "r²SCAN", "crystal": "CsCl type", "sigma": 3, "disorientation_deg": 60.0, "energy_J_m2": 0.646, "excess_volume_A": 0.18, "work_of_separation_J_m2": 3.93, "roomiest_hole_radius_A": 1.9, "roomiest_hole_radius_in_the_bulk_A": 1.67, "repeat_in_coincidence_cells": 1, "found_by": "A search of 1,212 trials on interatomic potentials, ranked by the learned PET-MAD, varied the grains' slide, the boundary's number of atoms and its repeat, at the crystal's composition. r²SCAN relaxed the lowest candidates, and this is the lowest of those that ended soundly, or the simplest that ties with it."}, "in_the_perfect_crystal": [{"form": "in place of Al", "r²SCAN": {"site_without_the_guest": {"neighbours": "8 Rh at a mean 2.58 Å and 6 Al at a mean 2.98 Å", "Voronoi_volume_A3": 13.2}, "guest_to_neighbours_A": {"Rh": [2.67, 2.67, 2.67, 2.67, 2.67, 2.67, 2.67, 2.67], "Al": [2.95, 2.95, 2.95, 2.95, 2.95, 2.95]}, "guest_Voronoi_volume_A3": 14.1, "largest_move_of_the_host_A": 0.09, "guest_Bader_charge_e": -0.11}}], "at_the_boundary": [{"form": "in place of Al, 1.3 Å from the plane", "such_places_per_nm2": 9.2, "r²SCAN": {"site_without_the_guest": {"neighbours": "7 Rh at a mean 2.59 Å and 6 Al at a mean 2.93 Å", "Voronoi_volume_A3": 13.7}, "guest_to_neighbours_A": {"Al": [2.48, 2.91, 2.91, 2.99, 2.99, 3.09], "Rh": [2.68, 2.7, 2.72, 2.72, 2.73, 2.73, 2.81]}, "guest_Voronoi_volume_A3": 14.7, "largest_move_of_the_host_A": 0.18, "guest_Bader_charge_e": -0.33, "segregation_energy_eV": -0.42}}, {"form": "in place of Al, on the plane (the roomiest site)", "such_places_per_nm2": 4.6, "r²SCAN": {"site_without_the_guest": {"neighbours": "8 Rh at a mean 2.64 Å and 6 Al at a mean 3.03 Å", "Voronoi_volume_A3": 14.2}, "guest_to_neighbours_A": {"Rh": [2.67, 2.73, 2.74, 2.74, 2.76, 2.76, 2.76, 2.76], "Al": [2.96, 2.96, 2.96, 2.96, 3.04, 3.04]}, "guest_Voronoi_volume_A3": 15.1, "largest_move_of_the_host_A": 0.16, "guest_Bader_charge_e": -0.11, "segregation_energy_eV": 0.03}}, {"form": "in place of Al, 2.5 Å from the plane (the tightest site)", "such_places_per_nm2": 9.2, "r²SCAN": {"site_without_the_guest": {"neighbours": "8 Rh at a mean 2.59 Å and 6 Al at a mean 2.98 Å", "Voronoi_volume_A3": 13.3}, "guest_to_neighbours_A": {"Rh": [2.65, 2.65, 2.65, 2.69, 2.7, 2.7, 2.7, 2.72], "Al": [2.87, 2.87, 2.99, 2.99, 3.0, 3.01]}, "guest_Voronoi_volume_A3": 14.3, "largest_move_of_the_host_A": 0.13, "guest_Bader_charge_e": -0.12, "segregation_energy_eV": 0.18}}], "lowest_form": {"segregation_energy_eV": {"r²SCAN": -0.42, "PBEsol": -0.42, "RPBE": -0.38}, "agreement": "The methods agree on the sign. In r²SCAN, PBEsol and RPBE the boundary binds the guest. They span 0.04 eV, or 10% of the largest."}, "cohesion": {"method": "The cell is parted at the weakest cut that was found for the clean boundary (others may be as weak) by 13 Å of vacuum, with a dipole correction, and relaxed. The change in the work of separation is the guest's energy on the faces less that in its lowest form at the boundary (Rice and Wang's measure), so a positive one strengthens it and a negative one embrittles it. This is ideal brittle parting, with no plasticity, and it matters only as far as the guest gathers there. r²SCAN relaxed 3 of the potential's forms on the faces.", "lab_check": "Too few measurements could be compared to pass or fail our changes to cohesion in conducting compounds. r²SCAN had the right sign for 0 of 2 guests that mechanical tests find to strengthen NiAl's boundaries, or for 2 of 2 with the guest left where the cut finds it. No other compound was checked.", "with_the_guest_in_its_lowest_form_on_or_just_under_either_face": {"form": "in place of Al, 0.4 Å beyond the outermost plane of a face that ends in Al and Rh", "r²SCAN": {"site_without_the_guest": {"neighbours": "5 Rh at a mean 2.55 Å and 3 Al at a mean 2.92 Å"}, "guest_off_that_site_A": 0.39, "guest_to_neighbours_A": {"Rh": [2.73, 2.77, 2.78, 2.78, 2.9], "Al": [3.01, 3.02, 3.24]}, "largest_move_of_the_host_A": 0.14, "guest_Bader_charge_e": -0.02, "change_in_work_function_eV": -0.03, "segregation_energy_eV": -0.72}, "change_in_work_of_separation_eV_per_guest": {"r²SCAN": -0.3, "PBEsol": -0.14, "RPBE": -0.46}, "at_this_coverage": {"r²SCAN": {"J_m2": -0.06, "percent_of_the_clean_work": -1.4}}, "agreement": "The methods agree on the sign. In r²SCAN, PBEsol and RPBE it lowers the work of separation of the boundary. They span 0.32 eV, or 70% of the largest."}, "with_the_guest_left_where_that_cut_finds_it": "the same form"}, "structure": {"about": "The lowest form at the boundary, relaxed in r²SCAN, in Å, from the guest outwards. The boundary is normal to z.", "cell": [[8.425, 5.159, 0.0], [-8.425, 5.159, 0.0], [0.0, 0.0, 29.547]], "atoms": "Ag 0.00 0.00 0.00; Al 0.00 -0.08 2.48; Rh 0.00 -2.67 -0.24; Rh 0.00 2.68 -0.26; Rh -2.14 0.88 -1.42; Rh 2.14 0.88 -1.42; Rh 2.25 -0.95 1.20; Rh -2.25 -0.95 1.20; Rh 0.00 -0.86 -2.67; Al -2.11 1.67 1.11; Al 2.11 1.67 1.11; Al -2.08 -1.69 -1.32; Al 2.08 -1.69 -1.32; Al 0.00 1.71 -2.57; Rh 0.00 2.53 2.47; Rh 0.00 -2.62 2.51; Al -4.21 -0.02 -0.21; Al 4.21 -0.02 -0.21; Al -2.11 -3.49 1.13; Al 2.11 -3.49 1.13; Al -2.11 3.45 -1.36; Al 2.11 3.45 -1.36; Rh 2.10 0.82 3.65; Rh -2.10 0.82 3.65; Al 0.00 -3.43 -2.61; Al 2.10 0.01 -3.82; Al -2.10 0.01 -3.82; Al -2.11 -1.75 3.62; Al 2.11 -1.75 3.62; Al 4.23 -0.04 2.48; Al -4.23 -0.04 2.48; Rh -4.21 -2.58 -0.24; Rh 4.21 -2.58 -0.24; Rh 0.00 -0.88 4.91; Rh -4.21 -0.86 -2.65; Rh 4.21 -0.86 -2.65; Rh 2.11 -2.57 -3.83; Rh -2.12 -2.57 -3.83; Rh 0.00 4.32 -2.67; Rh -2.10 2.60 -3.85; Rh 2.10 2.60 -3.85; Rh 0.00 0.89 -5.05; Al 0.00 1.70 4.85; Al 0.00 5.15 -0.22; Al 4.21 1.73 -2.60; Al -4.21 1.73 -2.60; Al 0.00 -1.70 -5.03; Al -2.10 3.41 3.61; Al 2.10 3.41 3.61; Rh -4.19 2.54 2.51; Rh 4.20 2.54 2.51; Al 0.00 5.10 2.46; Al 0.00 -3.46 4.86; Al 0.00 3.45 -5.05; Al 2.11 -0.01 6.08; Al -2.11 -0.01 6.08; Rh -6.31 -0.90 1.14; Rh 6.32 -0.90 1.14; Rh 0.00 4.28 4.90; Rh -6.30 0.85 -1.39; Rh 6.30 0.85 -1.39; Rh 4.21 -0.88 4.91; Rh -4.22 -0.88 4.91; Rh 0.00 -4.28 -5.05; Rh 4.21 0.88 -5.05; Rh -4.21 0.88 -5.05; Al 4.21 1.70 4.86; Al -4.21 1.70 4.86; Rh 2.10 -0.84 -6.26; Rh -2.11 -0.84 -6.26; Al 4.21 -1.71 -5.05; Al -4.21 -1.71 -5.05; Al 2.10 1.74 -6.26; Al -2.11 1.74 -6.26; Rh 2.10 2.57 6.09; Rh -2.11 2.57 6.09; Rh 2.10 -2.59 6.09; Rh -2.11 -2.59 6.09; Rh 6.32 0.82 3.65; Rh -6.32 0.82 3.65; Rh 0.00 0.86 7.31; Al 6.31 0.01 -3.82; Al -6.32 0.01 -3.82; Al 2.10 -3.42 -6.25; Al -2.11 -3.42 -6.25; Al 0.00 0.02 -7.47; Al 0.00 -1.73 7.31; Rh 0.00 -2.56 -7.47; Rh 0.00 2.60 -7.47; Al 0.00 3.43 7.31; Rh 4.21 0.86 7.31; Rh 0.00 -4.30 7.31; Rh -4.21 0.86 7.31; Al 4.21 0.02 -7.47; Al -4.21 0.02 -7.47; Al 4.21 -1.73 7.31; Al -4.22 -1.73 7.31; Al 6.32 -0.01 6.08; Al -6.32 -0.01 6.08; Rh 2.10 -0.86 8.52; Rh -2.11 -0.86 8.52; Rh 6.32 -0.84 -6.27; Rh -6.32 -0.84 -6.27; Al 2.10 1.72 8.52; Al -2.11 1.72 8.52; Rh 4.21 -2.56 -7.47; Rh -4.21 -2.56 -7.47; Rh 2.10 0.89 -8.69; Rh -2.11 0.89 -8.69; Al 0.00 -5.13 -7.47; Al 2.10 -1.70 -8.70; Al -2.11 -1.70 -8.70; Al 2.10 -3.44 8.52; Al -2.11 -3.44 8.52; Al 2.10 3.46 -8.70; Al -2.11 3.46 -8.70; Al 0.00 0.01 9.73; Rh 0.00 -0.83 -9.87; Rh 0.00 -2.58 9.73; Rh 0.00 2.58 9.73; Al 0.00 1.75 -9.92; Al 0.00 -3.41 -9.92; Al 4.21 0.01 9.73; Al -4.22 0.01 9.73; Rh 6.32 -0.86 8.52; Rh -6.32 -0.86 8.52; Rh 4.21 -0.83 -9.87; Rh -4.22 -0.83 -9.87; Rh 0.00 4.33 -9.87; Rh 6.31 0.89 -8.69; Rh -6.32 0.89 -8.69; Rh 4.21 -2.58 9.73; Rh 4.21 2.58 9.73; Al 4.21 1.75 -9.92; Al -4.22 1.75 -9.92; Al 0.00 -5.15 9.73; Rh 2.10 0.87 10.95; Rh -2.11 0.87 10.95; Al 2.10 -1.71 10.96; Al -2.11 -1.71 10.96; Al 2.10 0.03 -11.16; Al -2.11 0.03 -11.16; Rh 2.10 -2.53 -11.13; Rh -2.11 -2.53 -11.13; Rh 2.10 2.63 -11.14; Rh -2.11 2.63 -11.13; Al 2.10 3.45 10.96; Al -2.11 3.45 10.96; Rh 0.00 -0.84 12.13; Al 0.00 1.74 12.18; Rh 0.00 0.90 -12.27; Al 0.00 -1.66 -12.30; Al 0.00 -3.42 12.18; Rh 6.31 0.87 10.95; Rh -6.32 0.87 10.95; Al -0.01 3.50 -12.30; Al 6.31 0.03 -11.16; Al -6.32 0.03 -11.16; Rh 4.21 -0.84 12.13; Rh -4.22 -0.84 12.13; Rh 0.00 4.32 12.13; Rh -0.01 -4.26 -12.27; Al 4.21 1.74 12.18; Rh 4.21 0.90 -12.27; Al -4.22 1.74 12.18; Rh -4.22 0.90 -12.27; Al 4.21 -1.66 -12.30; Al -4.22 -1.66 -12.30; Al 2.10 0.03 13.42; Al -2.11 0.03 13.42; Rh 2.10 -2.54 13.39; Rh -2.11 -2.54 13.39; Rh 2.10 2.62 13.39; Rh -2.11 2.62 13.39; Rh 2.10 -0.80 -13.64; Rh -2.11 -0.80 -13.64; Al 2.10 1.77 -13.64; Al -2.11 1.77 -13.64; Al 2.10 -3.38 -13.64; Al -2.11 -3.38 -13.64; Rh 0.00 0.90 14.53; Al 0.00 -1.66 14.56; Al 6.31 0.03 13.42; Al -6.32 0.03 13.42; Al -0.01 3.50 14.56; Rh 6.31 -0.80 -13.64; Rh -6.32 -0.80 -13.64; Rh -0.01 -4.26 14.53; Rh 4.21 0.90 14.53; Rh -4.22 0.90 14.53; Al 4.21 -1.66 14.56; Al -4.22 -1.66 14.56"}, "run_times": ["relaxations with the learned potential PET-MAD, which propose the guest's sites, 3 runs (128 to 192 atoms): 53 to 267 s each on 16 vCPUs (AMD EPYC, Intel Xeon).", "r²SCAN relaxation, 7 runs (128 to 192 atoms): 104 to 260 s each on 8 vCPUs (AMD EPYC, Intel Xeon).", "r²SCAN single point, with a search for lower electronic states, in the DFT code (128 atoms): 32 s on one H100.", "r²SCAN single point, with a search for lower electronic states, in the DFT code, 5 runs (128 to 192 atoms): 363 to 3,845 s each on 16 vCPUs (AMD EPYC 9755, Intel Xeon).", "PBEsol stresses of the perfect crystal, for its lattice, in the DFT code (2 atoms): 10 s on 16 vCPUs (AMD EPYC).", "PBEsol single point, with a search for lower electronic states, in the DFT code, 2 runs (128 to 192 atoms): 126 to 781 s each on 16 vCPUs (AMD EPYC 9755, Intel Xeon).", "PBEsol single point, with a search for lower electronic states, in the DFT code, 4 runs (128 to 192 atoms): 21 to 30 s each on one H100.", "RPBE stresses of the perfect crystal, for its lattice, in the DFT code (2 atoms): 8 s on 16 vCPUs (AMD EPYC).", "RPBE single point, with a search for lower electronic states, in the DFT code, 2 runs (128 to 192 atoms): 83 to 998 s each on 16 vCPUs (Intel Xeon).", "RPBE single point, with a search for lower electronic states, in the DFT code, 2 runs (128 to 192 atoms): 17 to 28 s each on one H200.", "r²SCAN single point, with a search for lower electronic states, in the DFT code, 2 runs (192 atoms): 46 to 66 s each on one H200.", "r²SCAN relaxation (192 atoms): 16 s on one H100.", "r²SCAN relaxation, 5 runs (192 atoms): 236 to 664 s each on 16 vCPUs (AMD EPYC, Intel Xeon).", "RPBE single point, with a search for lower electronic states, in the DFT code, 2 runs (192 atoms): 31 to 38 s each on one H100."]}